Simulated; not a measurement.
{"formula": "Ca3Mg2In2", "space_group": "Immm", "property": "plasma frequency and Fermi velocity", "method": {"name": "r²SCAN", "program": "The DFT code and BoltzTraP2 26.3.1", "known_error": "In our tests on 28 metals, its plasma frequencies missed the measured ones by 13% in the median and were mostly too high, most of all in the magnets Fe and FeSn, at 1.7 and 2.6 times the measured."}, "notes": ["BoltzTraP2 interpolated the bands from 1296 irreducible k-points. The sums over the Fermi surface are at 300 K, without spin–orbit coupling. The plasma frequency is Drude's, unscreened. All electrons are taken to have one mean free path λ, which isn't calculated. Correlations that make electrons heavier are left out."], "structure": {"cell": {"a": 3.795, "b": 5.043, "c": 21.227}, "sites": [["Ca", "2a", 0, 0, 0], ["Ca", "4j", 0.5, 0, 0.3017], ["Mg", "4i", 0, 0, 0.4309], ["In", "4j", 0.5, 0, 0.1421]], "relaxed_in": "r²SCAN", "starting_structure": "a calculated one from the Alexandria database"}, "values": {"plasma_frequency_eV": 3.76, "rms_fermi_velocity_1e5_m_per_s": 6.18, "resistivity_times_mean_free_path_1e-16_ohm_m2": 24.9, "lowest_plasma_frequency_eV": 2.01, "highest_plasma_frequency_eV": 5.61, "resistivity_times_mean_free_path_along_best_axis_1e-16_ohm_m2": 12.9, "resistivity_times_mean_free_path_along_worst_axis_1e-16_ohm_m2": 70.2}, "ground_state": {"method": "r²SCAN", "program": "dft", "energy_above_hull_meV_per_atom": 43, "magnetic_order": "none"}, "notes_on_the_results": {"notes": ["The plasma frequency is 5.61 eV along a, 2.60 along b and 2.01 along c, with a root mean square of 3.76. On their own k-mesh, these sums have 0.41 states per eV and atom at the Fermi level.", "The resistivity times λ is 12.9 × 10⁻¹⁶ Ω m² along a, 34.3 along b and 70.2 along c, with a harmonic mean of 24.9."]}, "run_times": {"this_property": ["r²SCAN single point with band energies (7 atoms, 336 k-points, bands at 76 k-points): 20 s on 4 vCPUs (AMD EPYC).", "r²SCAN single point with band energies, 6 runs (7 atoms, 336 k-points): from 12 s (bands at 229 k-points) to 20 s (bands at 1,296 k-points) on 16 vCPUs (AMD EPYC), summing to 97 s.", "BoltzTraP2, band interpolation and Boltzmann transport, 4 runs (7 atoms, 6 bands): from 6 s (76 irreducible k-points) to 15 s (1,296 irreducible k-points) on 4 vCPUs (AMD EPYC), summing to 38 s.", "Together these used 30 vCPU-minutes."]}}